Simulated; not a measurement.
{"formula": "NiCm2SnO6", "space_group": "P2_1/c", "property": "relaxed structure and formation energy", "method": {"name": "r²SCAN+U (U = 2.4 eV on Ni)", "program": "dft", "known_error": "On oxides and halides with a U in our tests, it missed measured formation enthalpies by 0.03 eV per atom and volumes by 1% on average."}, "notes": ["DFT took every step of the relaxation. No distortion of lower symmetry was looked for, except any that an order of spins or orbitals brings, so the crystal may be unstable against one.", "The values with spin–orbit coupling rest on a further run, with no atom moved and the spins started along c. All the others leave it out. With Pa to Cm we haven't tested the coupling's effect on the formation energy against measurement, and it can differ much between functionals and between programs.", "The hull is built from a list of measured and predicted phases of these elements, in the same method. Most of those were relaxed by a learned potential and then loosely by DFT, which in a few left the potential's cell as it was.", "The energies of the metals with a U, and of O₂, F₂ and Cl₂, each have a shift that is fitted to measured formation enthalpies.", "The density takes Cm's mass number as 247.", "A label such as O1 counts that element's sites, in the structure's order.", "Our list of phases has no other structure of this formula, so none was compared.", "Nearly all the compounds of Cm from which the hull is built are copies of like elements' compounds, so a missing competing phase is likelier than usual.", "Curium has no stable isotope, so this crystal is radioactive.", "In our tests on oxides, the gap in r²SCAN with a U missed measured ones by 0.5 eV on average, and was about as often too wide as too narrow.", "With spin–orbit coupling a gap in r²SCAN+U is usually too narrow, so it needn't be nearer the real one than the gap without.", "r²SCAN+U can choose the wrong magnetic order, or give one to a crystal that really has none."], "structure": {"cell": {"a": 5.498, "b": 5.758, "c": 9.574, "beta": 124.32}, "sites": [["Ni", "2a", 0, 0, 0], ["Cm", "4e", 0.231, 0.061, 0.7493], ["Sn", "2d", 0.5, 0, 0.5], ["O", "4e", 0.1425, 0.196, 0.4448], ["O", "4e", 0.2489, 0.7021, 0.4425], ["O", "4e", 0.3607, 0.0378, 0.2512]], "relaxed_in": "r²SCAN+U (U = 2.4 eV on Ni)", "before_relaxation": {"source": "a guess, made by putting other elements into another crystal's structure, with its cell estimated from like compounds, by learned potentials and a fit to DFT's volumes", "space_group": "P2_1/c", "cell": {"a": 5.468, "b": 5.755, "c": 9.541, "beta": 124.22}, "sites": [["Ni", "2a", 0, 0, 0], ["Cm", "4e", 0.2306, 0.0612, 0.749], ["Sn", "2d", 0.5, 0, 0.5], ["O", "4e", 0.1436, 0.1977, 0.4447], ["O", "4e", 0.2458, 0.7027, 0.442], ["O", "4e", 0.3597, 0.0383, 0.2509]]}}, "values": {"formation_energy_eV_per_atom": -2.66, "energy_above_hull_meV_per_atom": 24, "band_gap_eV": 3.34, "gap_is_direct": true, "least_direct_gap_eV": 3.34, "density_g_per_cm3": 10.18, "volume_Å3_per_atom": 12.52, "magnetic_order": "antiferromagnetic", "kind_of_order_is_decided_in_this_method": true, "net_moment_μB_per_formula_unit": 0.0, "formation_energy_with_spin_orbit_eV_per_atom": -2.642, "band_gap_with_spin_orbit_eV": 2.85, "dimensions_of_bonding": 3, "is_polar": false, "nearest_neighbours_Å": {"Sn–O": 2.06, "Ni–O": 2.09, "Cm–O": 2.32}, "neighbours": {"Ni": "6 O (4 at 2.09 and 2 at 2.10 Å) [NiO₆ octahedron]", "Cm": "8 O at 2.32 to 2.83 Å [1 more O at 3.30 Å]", "Sn": "6 O (4 at 2.06 and 2 at 2.07 Å) [SnO₆ octahedron]", "O1": "1 Sn at 2.06 Å, 1 Ni at 2.10 Å (Sn–O–Ni 146°) and 3 Cm (1 at 2.36, 1 at 2.59 and 1 at 2.78 Å)", "O2": "1 Sn at 2.07 Å, 1 Ni at 2.09 Å (Sn–O–Ni 146°) and 3 Cm (1 at 2.35, 1 at 2.59 and 1 at 2.83 Å)", "O3": "1 Sn at 2.06 Å, 1 Ni at 2.09 Å and 2 Cm at 2.32 and 2.41 Å"}, "shortest_distances_of_other_pairs_Å": {"Ni–Cm": 3.21, "Cm–Sn": 3.21, "Cm–Cm": 3.84, "Ni–Sn": 3.95}, "lowest_mixture_of_other_formulas": [{"formula": "Cm2Sn2O7", "space_group": "Fd-3m", "share_of_atoms": 0.55, "formation_energy_eV_per_atom": -2.801, "structure_is_by_analogy": true}, {"formula": "Cm2O3", "space_group": "Ia-3", "share_of_atoms": 0.25, "formation_energy_eV_per_atom": -3.588, "structure_is_by_analogy": true}, {"formula": "NiO", "space_group": "Fm-3m", "share_of_atoms": 0.2, "formation_energy_eV_per_atom": -1.234, "structure_is_from": "the Materials Project"}], "energy_above_that_mixture_meV_per_atom": 24}, "notes_on_the_results": {"notes": ["Through its 6 O, Ni shares faces with 2 Cm, edges with 4 Cm, and corners with 2 Cm and 6 Sn. Through its 8 O, Cm shares faces with 1 Ni and 1 Sn, edges with 2 Ni, 4 Cm and 2 Sn, and corners with 1 Ni, 6 Cm and 1 Sn. Through its 6 O, Sn shares faces with 2 Cm, edges with 4 Cm, and corners with 6 Ni and 2 Cm.", "The formation energy is relative to Ni's fitted energy, antiferromagnetic distorted double hcp Cm, grey Sn and O₂'s fitted energy.", "The relaxed crystal is itself among the listed phases, one built by analogy with a form of Nd₂NiSnO₆.", "Occupations of the d shells' natural orbitals, out of 1 for each spin, with U = 2.4 eV on Ni: Ni, majority 1.00 × 2, 0.99 × 3 and minority 1.00, 0.99 × 2, 0.14 × 2.", "The band gap is direct, at Γ."]}, "run_times": {"relaxation_and_ground_state": ["r²SCAN+U single point, 6 runs (20 atoms, spin-polarised): from 21 s (36 k-points, light settings) to 37 s (36 k-points) on 4 vCPUs (AMD EPYC), summing to 3.0 min.", "r²SCAN+U single point, 19 runs (spin-polarised): from 8 s (20 atoms, 36 k-points, light settings) to 67 s (20 atoms, 150 k-points) on 16 vCPUs (AMD EPYC), summing to 6.0 min.", "r²SCAN+U relaxation (20 atoms, 36 k-points, spin-polarised, 6 steps): 45 s on 16 vCPUs (AMD EPYC).", "r²SCAN+U single point with band energies, 3 runs (20 atoms, spin-polarised): from 26 s (24 k-points, bands at 12 k-points) to 1.8 min (150 k-points, bands at 146 k-points) on 16 vCPUs (AMD EPYC), summing to 3.9 min.", "r²SCAN+U+SOC single point with band energies, 2 runs (20 atoms, 24 k-points): 2.0 min (bands at 12 k-points) and 10 min (with a search for the band edges over many further k-points) on 16 vCPUs (AMD EPYC).", "Together these used 6.3 vCPU-hours."]}}